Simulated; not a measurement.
{"formula": "Gd2Ti0.5Ru1.5O7", "space_group": "Fd-3m", "property": "random alloy", "of": {"alloy": "Gd2(Ti1-xRux)2O7", "x": 0.75}, "method": {"name": "r²SCAN on a special quasirandom cell of 88 atoms, at 0 K and without the entropy of mixing; the gap is HSE06's without spin–orbit coupling, from that cell's highest filled level to its lowest empty one", "program": "The DFT code, and icet 4.0 for the arrangement", "known_error": "In our one test on a magnet of a 4d or 5d metal HSE06's gap was about 2 eV wider than the measured one, and in 44 magnetic insulators of 3d metals it missed by 0.7 eV on average."}, "notes": ["The gap is that of one small arrangement, whose outermost levels may lie on a few atoms, so it can differ in a larger cell.", "In our tests two codes' mixing energies differed by up to 1.3 meV per atom, which here would be 0.04 eV in the interaction parameter.", "Without a U, r²SCAN's gap in a compound with moments on an open d shell can be several times too narrow, or missing.", "HSE06 can hold up the moments of an open d shell, and open a false gap in a compound that is really a metal, or make a real gap far too wide.", "r²SCAN can choose the wrong magnetic order for an end member, or give one to a crystal that really has none.", "Spin–orbit coupling is left out, though it is strong on Ru, and can change or remove the moments, and with them the order and any gap.", "The cell holds only 4 Ti atoms, so it is a rough stand-in for a random alloy.", "The distances are means over each shared site's 6 nearest atoms."], "caution": "Some of these results are doubtful; see the notes after them.", "values": {"band_gap_eV": 1.75, "mixing_energy_meV_per_atom": 8.3, "interaction_parameter_eV_per_shared_site": 0.244, "formation_energy_eV_per_atom": -2.685, "net_spin_moment_μB_per_atom": 0.0, "mean_sizes_of_spin_moments_in_atomic_spheres_μB": {"Gd": 6.83, "Ru": 1.18}, "density_g_per_cm3": 7.49, "volume_Å3_per_atom": 12.14, "volume_above_vegards_law_percent": 0.1, "mean_nearest_neighbour_distances_Å": {"Ti–O": 1.97, "Ru–O": 2.0}}, "structure": {"origin_choice": 2, "cell": {"a": 10.222}, "sites": [["Gd", "16c", 0, 0, 0], [{"Ti": 0.25, "Ru": 0.75}, "16d", 0.5, 0.5, 0.5], ["O", "8a", 0.125, 0.125, 0.125], ["O", "48f", 0.4176, 0.125, 0.125]], "relaxed_in": "r²SCAN", "starting_structure": "one between the relaxed Gd2Ti2O7 and Gd2Ru2O7, both begun in the structure of Gd2Ti2O7, which is a calculated one from the Materials Project"}, "ground_state": {"method": "r²SCAN", "program": "dft", "energy_above_hull_meV_per_atom": 8}, "notes_on_the_results": {"notes": ["By a learned potential, Gd2Ti2O7 would distort in this structure and gain 2 meV per atom. Its energy and volume leave that out, while the alloy's cell was free to distort, so the mixing energy may be too low, and the departure from Vegard's law may be the distortion's.", "The cell's spins were started in the antiferromagnetic order that was found for Gd2Ru2O7. No other start was tried, so a lower state may exist, and a real alloy's spins may be disordered. The mixing energy is taken from each end member's own lowest state, which for Gd2Ti2O7 is antiferromagnetic.", "The search for the arrangement kept half of the Ru atoms on the sites of each direction of spin, as a random alloy has them on average.", "The structure is the supercell's average, in Gd2Ti2O7's symmetry, and the atoms lie up to 0.10 Å from its sites. A learned potential took the relaxation's first steps, and DFT finished it.", "The formation energy is relative to ferromagnetic hcp Gd, hcp Ru, ω-Ti (lower in r²SCAN than its usual form) and O₂ molecules."]}, "run_times": {"this_property": ["r²SCAN single point, 4 runs (22 atoms, 4×4×4 k-mesh, spin-polarised): from 10 s to 14 s (both of those: light settings) on 4 vCPUs (AMD EPYC), summing to 47 s.", "r²SCAN single point, 6 runs (spin-polarised): from 10 s (22 atoms, 6×6×6 k-mesh) to 10 min (88 atoms, 45 k-points) on 16 vCPUs, summing to 11 min.", "r²SCAN relaxation, 2 runs (spin-polarised): 10 s (22 atoms, 4×4×4 k-mesh, 5 steps) and 19 min (88 atoms, 3×3×3 k-mesh, 6 steps) on 16 vCPUs.", "r²SCAN single point with band energies, 4 runs (spin-polarised): from 20 s (22 atoms, 6×6×6 k-mesh, bands at 8 k-points) to 23 min (88 atoms, 45 k-points, bands at 125 k-points) on 16 vCPUs, summing to 35 min.", "The learned potential PET-OMat, first guess at the structure, which DFT may not use (22 atoms): 13 s on 4 vCPUs (Intel Xeon).", "r²SCAN single point, 4 runs (22 atoms, spin-polarised): from 15 s (128 k-points, light settings) to 18 s (5×5×5 k-mesh, light settings) on 4 vCPUs (AMD EPYC), summing to 66 s.", "r²SCAN single point, 28 runs (spin-polarised): from 11 s (22 atoms, 5×5×5 k-mesh, light settings) to 58 s (44 atoms, 216 k-points) on 16 vCPUs, summing to 9.3 min.", "r²SCAN relaxation, 4 runs (spin-polarised): from 14 s (22 atoms, 5×5×5 k-mesh, 6 steps) to 44 s (44 atoms, 36 k-points, 5 steps) on 16 vCPUs (AMD EPYC), summing to 2.0 min.", "r²SCAN single point with band energies, 2 runs (44 atoms, 216 k-points, spin-polarised): 60 s (bands at 8 k-points) and 1.8 min (bands at 48 k-points) on 16 vCPUs (AMD EPYC).", "The learned potential PET-OMat, relaxations of the shaken end members, with the choice of their supercell (88 atoms): 62 s on 4 vCPUs (Intel Xeon).", "icet and the learned potential PET-OMat, search for a special quasirandom structure, and its relaxation to start DFT from, 2 runs (88 atoms): 41 to 49 s each on 4 vCPUs.", "HSE06 single point with band energies (88 atoms, 8 k-points, bands at 1 k-point, spin-polarised): 12 min on 32 vCPUs (Intel Xeon).", "Together these used 28 vCPU-hours.", "Its runs, timed or not, include those on its pure end members."]}}